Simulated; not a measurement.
{"formula": "Ag2TiF6", "space_group": "P4_2/mnm", "property": "point defect", "of": {"defect": "interstitial F"}, "method": {"name": "r²SCAN supercell at one k-point, searched from several starting structures in PBEsol, corrected for its size, and set against HSE06's band edges", "program": "VASP 6.6.1, with our DFT code for the band edges and the permittivity, and pydefect 0.10.1 for the correction", "known_error": "This sort of defect wasn't checked systematically, but donors' levels deeper than 0.1 eV were 0.4 eV from measured ones on average, and anion vacancies' 0.6 eV, and localised holes were up to 0.8 eV too deep; formation energies were 0.5 eV off for Schottky and Frenkel pairs, nearly all in halides, and a like calculation of neutral oxygen vacancies was 0.8 eV off."}, "notes": ["Charges from +1 to −1 were calculated, in a supercell of 72 atoms whose images lie 10.4 Å apart. There, at one mean-value k-point, away from Γ, VASP relaxed nine defect structures with PBEsol, and then, with r²SCAN, the best at each charge that the defect held. A relaxation stops, often at its first step in the second functional, once it is predicted to gain under 4 meV more in the first or 8 meV in the second, and that gain is counted. One that runs out of steps may have up to 50 meV left. The size correction (after Kumagai and Oba) uses a static permittivity of 7.8 to 8.9 by axis.", "Only its likeliest places were calculated, so a lower one may have been missed. Only the nearest neighbours are listed, so longer bonds may be left out. HSE06 often makes so wide a gap too narrow, by a few tenths of an eV or, in the widest, by over 2 eV, so levels may lie further from one edge or both than is given, and one just inside the true gap may be missed. The edges' error also passes into the formation energies of charged states, and of those with a shallow or localised carrier.", "The remaining notes are on the crystal's structure and ground state.", "r²SCAN puts Cu's and Ag's filled d levels too high, so such a compound's gap is typically 1 to 2 eV too narrow, and can close."], "caution": "Some of these results are doubtful; see the notes after them.", "values": {"host_band_gap_eV": 4.22, "stable_charges": [0, -1], "further_charges_may_be_stable": true, "transition_levels": [{"charges": "0/-1", "above_valence_band_eV": 1.64, "below_conduction_band_eV": 2.58, "kind": "hole localised at the defect"}], "formation_energy_with_fermi_level_at_valence_band_top_eV": {"0": -0.13, "-1": 1.51}, "formation_energy_with_fermi_level_in_mid_gap_eV": -0.6, "growth_for_these_energies": {"favours_the_defect": "most", "chemical_potentials_from_elements_at_0_K_eV": {"F": -1.41}, "in_equilibrium_with": ["solid AgTiF₅ (structure by analogy)", "solid AgF₂ from the Materials Project"]}, "opposite_growth": {"chemical_potentials_from_elements_at_0_K_eV": {"F": -2.57}, "in_equilibrium_with": ["elemental Ag", "solid AgTiF₅ (structure by analogy)"], "adds_to_formation_energy_eV": 1.16}, "unpaired_electrons": {"0": 1, "-1": 0}, "capture_of_a_carrier": {"charge_before": 0, "captures": "electron", "zero_phonon_line_eV": 2.58, "relaxation_energy_eV": 1.01, "mean_phonon_energy_meV": 48, "huang_rhys_factor": 21.1, "classical_barrier_to_nonradiative_capture_eV": 0.61, "emission_peak_if_radiative_eV": 1.57, "emission_width_at_300_K_eV": 0.61}}, "structure": {"cell": {"a": 5.188, "c": 10.321}, "sites": [["Ag", "4e", 0, 0, 0.3406], ["Ti", "2a", 0, 0, 0], ["F", "4f", 0.2548, 0.2548, 0], ["F", "8j", 0.3226, 0.3226, 0.3683]], "relaxed_in": "r²SCAN", "starting_structure": "a calculated one from the Alexandria database"}, "ground_state": {"method": "r²SCAN", "program": "our DFT code", "energy_above_hull_meV_per_atom": 11, "magnetic_order": "none"}, "notes_on_the_results": {"notes": ["Its formation energy is below zero at every Fermi level, so either the crystal takes up this defect in bulk, or a competing phase that would limit it isn't listed.", "Aligned by the mean electrostatic potential, HSE06's valence-band top lies 1.02 eV below r²SCAN's, and its conduction-band bottom 0.68 eV above r²SCAN's, whose gap is 2.52 eV with the supercell's settings. Unless it is said below, a deep level stays put while those edges move, so its depth changes by that edge's shift.", "At the level (0/−1) the hole is localised on a single Ag (one with 5 F neighbours). Its energy is taken from the orbital that it empties, in the distorted cell with that orbital filled, since r²SCAN would spread it out, and moves with the valence-band top from r²SCAN to HSE06. It isn't known whether the defect can turn positive, since no starting structure put a second hole into the first one's distortion.", "At a charge of −1, it has 4 Ag at 2.38 Å and 4 F at 2.78 Å. At a charge of 0 the defect has the localised hole. 73% of its orbital is on one Ag, with 13% on one F nearby. The Ag's 5 bonds to F, of 2.38 to 2.53 Å, change by between −0.31 and +0.14 Å. The Ag moves 0.29 Å relative to those neighbours.", "From its element at 0 K, whatever else that would form, it costs 1.41 eV less.", "At a charge of 0 the defect can capture an electron from the conduction-band bottom, which frees 2.58 eV. The atoms then move, by 5.7 amu^½ Å in mass-weighted distance, and give 1.01 eV to phonons, so the emission peaks at 1.57 eV. Of that relaxation, 0.40 eV is the correction for the cell's size, mostly for the ions' polarisation beyond it. The motion and its forces are only those within the cell. By the forces that set off that motion, the phonons' mean energy is 48 meV, and so the Huang–Rhys factor is 21. That makes the band 0.52 eV wide at half its height in the cold, and 0.61 eV at 300 K. The two states' parabolas cross 0.61 eV up, which is the classical barrier to capture without light. Any error in HSE06's gap passes into these energies. Stiff modes rule the phonons' mean energy, so the Huang–Rhys factor is a lower bound. The electron is taken from its band's edge, though by this method it first traps itself in this crystal, by 0.77 eV, which would lower the zero-phonon line by as much. In our tests in GaN, this method's emission peaks were 0.15 to 0.9 eV too low.", "By this method a hole also traps itself in the perfect crystal, by 1.09 eV, so no more than the rest of its depth binds it to the defect.", "F₂ is taken as no richer than at 1000 K and 1 bar, and all else is at 0 K. With the Fermi level less than 2.71 eV below the conduction-band bottom its energy is below zero, so it would form until it had pushed the Fermi level back.", "The remaining notes are on the crystal's structure and ground state.", "The crystal lies 11 meV per atom above another structure of this formula, one built by analogy with a form of Li₂HfF₆, in space group P-31m."]}, "run_times": {"this_property": ["Our DFT code, r²SCAN single point, 2 runs (18 atoms): 8 s (36 k-points) and 12 s (150 k-points) on 4 vCPUs (Intel Xeon).", "Our DFT code, HSE06 single point with band energies (18 atoms, 75 k-points, bands at 1 k-point): 80 s on 16 vCPUs (Intel Xeon).", "Our DFT code, r²SCAN single point with band energies (18 atoms, 64 k-points, bands at 4 k-points): 11 s on 4 vCPUs (Intel Xeon).", "Our DFT code, r²SCAN DFPT Γ-point phonons, permittivity and Born charges with their ground state (18 atoms, 64 k-points, further k-points of its own for the field's response): 52 s on 16 vCPUs (AMD EPYC).", "pydefect, finite-size charge corrections, 16 runs: 2 to 4 s each on 4 vCPUs (AMD EPYC), summing to 47 s.", "Its runs, timed or not, include those on the perfect crystal, and any on an element, but not those behind its hull of competing phases."]}}